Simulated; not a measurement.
{"formula": "Mg16RhAl12", "space_group": "R3m", "property": "electric field gradients and quadrupole couplings", "method": {"name": "r²SCAN", "program": "dft", "known_error": "In our tests on 74 crystals, 83 quadrupole couplings of various elements lay typically 10% from the measured ones, and within 25% four times in five, though small ones can be far off."}, "notes": ["The gradients are for atoms at rest. Vzz is the tensor's principal value of largest size. A coupling is the size of eQVzz/h, for the isotope's tabulated quadrupole moment Q (Stone, IAEA, INDC(NDS)-0833, 2021). A site's number counts its element's sites in the structure's order."], "caution": "Some of these results are doubtful; see the notes after them.", "structure": {"cell": {"a": 14.462, "c": 9.222}, "sites": [["Mg", "3a", 0, 0, 0], ["Mg", "9b", 0.0867, 0.9133, 0.4915], ["Mg", "9b", 0.1187, 0.8813, 0.8942], ["Mg", "9b", 0.1975, 0.8025, 0.1295], ["Mg", "18c", 0.042, 0.3575, 0.3744], ["Rh", "3a", 0, 0, 0.2773], ["Al", "9b", 0.2037, 0.7963, 0.6178], ["Al", "9b", 0.2698, 0.7302, 0.3922], ["Al", "18c", 0.1527, 0.4858, 0.8602]], "relaxed_in": "r²SCAN", "starting_structure": "a calculated one from the Materials Project"}, "values": {"sites": {"Mg1": {"Vzz_1e21_V_per_m2": -1.88, "asymmetry": 0.0, "isotope": "25Mg", "quadrupole_coupling_size_MHz": 9.04, "highest_NQR_line_MHz": 2.71}, "Mg2": {"Vzz_1e21_V_per_m2": -0.39, "asymmetry": 0.31, "isotope": "25Mg", "quadrupole_coupling_size_MHz": 1.87, "highest_NQR_line_MHz": 0.552}, "Mg3": {"Vzz_1e21_V_per_m2": -0.21, "asymmetry": 0.71, "isotope": "25Mg", "quadrupole_coupling_size_MHz": 0.993, "highest_NQR_line_MHz": 0.276}, "Mg4": {"Vzz_1e21_V_per_m2": 0.48, "asymmetry": 0.1, "isotope": "25Mg", "quadrupole_coupling_size_MHz": 2.32, "highest_NQR_line_MHz": 0.694}, "Mg5": {"Vzz_1e21_V_per_m2": -0.65, "asymmetry": 0.3, "isotope": "25Mg", "quadrupole_coupling_size_MHz": 3.13, "highest_NQR_line_MHz": 0.924}, "Rh": {"Vzz_1e21_V_per_m2": -0.89, "asymmetry": 0.0}, "Al1": {"Vzz_1e21_V_per_m2": -0.17, "asymmetry": 0.21, "Vzz_axis": "at 22° to its shortest bond (to Al)", "isotope": "27Al", "quadrupole_coupling_size_MHz": 0.605, "highest_NQR_line_MHz": 0.18}, "Al2": {"Vzz_1e21_V_per_m2": -0.53, "asymmetry": 0.1, "Vzz_axis": "at 17° to its shortest bond (to Al)", "isotope": "27Al", "quadrupole_coupling_size_MHz": 1.87, "highest_NQR_line_MHz": 0.559}, "Al3": {"Vzz_1e21_V_per_m2": -0.91, "asymmetry": 0.88, "Vzz_axis": "at right angles to c", "isotope": "27Al", "quadrupole_coupling_size_MHz": 3.21, "highest_NQR_line_MHz": 0.865}}}, "ground_state": {"method": "r²SCAN", "program": "dft", "energy_above_hull_meV_per_atom": 44, "magnetic_order": "none"}, "notes_on_the_results": {"notes": ["At Al1, a coarser mesh of k-points changes the gradient by 18%.", "By Löwdin's projections, Al1's p orbital along the axis of Vzz holds 0.89 electrons, and the two across it 1.09 each on average; Al2's p orbital along the axis of Vzz holds 1.01 electrons, and the two across it 1.04 each on average; Al3's p orbital along the axis of Vzz holds 1.08 electrons, and the two across it 0.97 each on average. These counts move charge from anions to cations, so they compare only between sites with like neighbours, and to about 0.03 electron. In our tests an imbalance of under 0.2 electron followed the gradient poorly.", "At Mg1, Mg2, Mg3, Mg4, Mg5 and Rh, a coarser mesh of k-points may change the gradient by up to a quarter, or by 0.04 × 10²¹ V/m² where it is small.", "Where the asymmetry is near 1, Vzz's sign and axis say little."]}, "run_times": {"this_property": ["r²SCAN single point with electric field gradients, 2 runs (29 atoms): 28 s (6×6×6 k-mesh) and 32 s (5×5×5 k-mesh) on 16 vCPUs (Intel Xeon).", "r²SCAN single point (29 atoms, 6×6×6 k-mesh): 47 s on 16 vCPUs (Intel Xeon).", "Together these used 29 vCPU-minutes."]}}